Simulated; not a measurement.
{"formula": "CdZn3Te4", "space_group": "P-43m", "property": "point defect", "of": {"defect": "In on Cd's site"}, "method": {"name": "HSE06 supercell at one k-point, with the atoms held where r²SCAN+rVV10 left them after a search in PBEsol, and corrected for its size", "program": "VASP 6.6.1, with our DFT code for the band gap and the permittivities, and pydefect 0.10.1 for the correction", "known_error": "Twenty donors' levels were 0.13 eV from measured ones on average, but the eight deeper than 0.1 eV were 0.3 off and the worst 1.2."}, "notes": ["Charges from +1 to −1 were calculated, in a supercell of 48 atoms whose images lie 10.7 Å apart. There, at one mean-value k-point, away from Γ, VASP relaxed nine defect structures with PBEsol, and then, with r²SCAN+rVV10, the best at each charge that the defect held. A relaxation stops, often at its first step in the second functional, once it is predicted to gain under 4 meV more in the first or 8 meV in the second, and that gain is counted. One that runs out of steps may have up to 50 meV left. The size correction (after Kumagai and Oba) uses a static permittivity of 10.5.", "A DX centre isn't ruled out, since the search has missed that deep state of charge −1 in other such donors. Only the nearest neighbours are listed, so longer bonds may be left out.", "A shallow level's depth isn't the hybrid's own, since the model takes its mass and permittivity from the study in r²SCAN.", "The remaining notes are on the crystal's structure and ground state.", "The gap in r²SCAN+rVV10 is typically 20 to 30% too narrow, by our tests.", "With spin–orbit coupling a gap in r²SCAN+rVV10 is usually too narrow, so it needn't be nearer the real one than the gap without."], "structure": {"cell": {"a": 6.192}, "sites": [["Cd", "1a", 0, 0, 0], ["Zn", "3c", 0, 0.5, 0.5], ["Te", "4e", 0.2598, 0.2598, 0.2598]], "relaxed_in": "r²SCAN+rVV10", "starting_structure": "an ordered model of a disordered alloy, made by putting other elements into a structure from the Materials Project or the Crystallography Open Database and relaxing it with the learned potential PET-OMat"}, "values": {"host_band_gap_eV": 2.04, "stable_charges": [1, 0], "transition_levels": [{"charges": "+1/0", "above_valence_band_eV": 2.02, "below_conduction_band_eV": 0.02, "kind": "shallow donor"}]}, "ground_state": {"method": "r²SCAN+rVV10", "program": "our DFT code", "energy_above_hull_meV_per_atom": 11, "magnetic_order": "none"}, "notes_on_the_results": {"notes": ["VASP then ran HSE06 on four of the defect's structures and on the perfect cell, with the atoms held. Those are the states that were stable in r²SCAN or might become so, and the hybrid hasn't tested any other charge. The valence-band top is the perfect cell's highest level, moved by r²SCAN's step from its k-point to the true top, and the gap of 2.0 eV is HSE06's by our DFT code. These values leave out spin–orbit coupling, which narrows the ground state's gap by 0.27 eV.", "As the Fermi level rises through the gap, the defect's charge goes from +1 to 0. (+1/0) is shallow: no deeper state of its electron was found, and a hydrogen-like model with a calculated band mass of 0.13 free-electron masses binds it by roughly 0.016 eV. No negative state was found to be stable in the gap (though the crossing (+1/−1) lies only 0.01 eV inside the conduction band).", "Counting from the valence-band top, the study from r²SCAN+rVV10's energies, in the same gap, has (+1/−1) at 1.94 eV.", "At a charge of +1, it has 4 Te at 2.77 Å, where Cd had 4 Te at 2.79 Å."]}, "run_times": {"this_property": ["Our DFT code, r²SCAN single point, 2 runs (8 atoms): 6 s (54 k-points) and 10 s (256 k-points) on 4 vCPUs (AMD EPYC).", "Our DFT code, r²SCAN single point with band energies, 3 runs (8 atoms): from 6 s (5×5×5 k-mesh, bands at 4 k-points) to 10 s (54 k-points, bands at 19 k-points) on 4 vCPUs (AMD EPYC), summing to 25 s.", "Our DFT code, HSE06 single point with band energies (8 atoms, 54 k-points, bands at 1 k-point): 18 s on 16 vCPUs (AMD EPYC).", "Our DFT code, r²SCAN DFPT Γ-point phonons, permittivity and Born charges with their ground state (8 atoms, 54 k-points, 6×6×6 k-mesh for the density and further k-points of its own for the field's response): 75 s on 4 vCPUs (AMD EPYC).", "pydefect, finite-size charge corrections, 15 runs: 1 to 3 s each on 4 vCPUs, summing to 30 s.", "Its runs, timed or not, include those on the perfect crystal, and the semilocal search for the defect's structures."]}}